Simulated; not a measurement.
{"formula": "SrInAsO", "space_group": "P6_3mc", "property": "electronic permittivity and Born charges", "method": {"name": "HSE06 perturbation theory, with the ions held, on the structure from r²SCAN", "program": "dft", "known_error": "In our tests of HSE06 on 19 crystals without moments, the electronic permittivity was typically 2% from the measured one, and at worst 35% too low."}, "notes": ["The indices and the reflectance, at normal incidence, hold well below the gap and above the vibrations, and the polarisability is by Clausius and Mossotti's relation. A single permittivity is a mean over directions, and the single index and the reflectance follow from the mean electronic permittivity. The principal indices are listed lowest first, and the birefringence is their spread.", "Tensors have x along a and y in the plane of a and b, and a Born tensor is that of the atom at its site's listed position, with a row for each direction of the field.", "The structure's stability wasn't tested in HSE06.", "The remaining notes are on the crystal's structure and ground state.", "The gap of an oxide of Zn, Cd, In or tetravalent Sn in r²SCAN is often half the real one."], "caution": "Some of these results are doubtful; see the notes after them.", "structure": {"cell": {"a": 4.184, "c": 12.24}, "sites": [["Sr", "2b", "1/3", "2/3", 0], ["In", "2a", 0, 0, 0.224], ["As", "2b", "1/3", "2/3", 0.3059], ["O", "2a", 0, 0, 0.0539]], "relaxed_in": "r²SCAN", "starting_structure": "a guess, made by putting other elements into another crystal's structure, and relaxing or resizing it with learned potentials"}, "values": {"electronic_permittivity": 6.69, "refractive_index": 2.59, "principal_refractive_indices": [2.21, 2.755, 2.755], "birefringence": 0.545, "reflectance_below_the_gap": 0.196, "electronic_polarisability_Å3_per_formula_unit": 14.5, "electronic_permittivity_tensor": [[7.59, 0, 0], [0, 7.59, 0], [0, 0, 4.89]], "born_charges_e": [{"site": "Sr", "mean": 2.61, "tensor": [[2.47, 0, 0], [0, 2.47, 0], [0, 0, 2.88]]}, {"site": "In", "mean": 2.54, "tensor": [[2.87, 0, 0], [0, 2.87, 0], [0, 0, 1.89]]}, {"site": "As", "mean": -2.53, "tensor": [[-3.03, 0, 0], [0, -3.03, 0], [0, 0, -1.53]]}, {"site": "O", "mean": -2.62, "tensor": [[-2.31, 0, 0], [0, -2.31, 0], [0, 0, -3.24]]}]}, "ground_state": {"method": "r²SCAN", "program": "dft", "energy_above_hull_meV_per_atom": 1, "magnetic_order": "none"}, "notes_on_the_results": {"notes": ["Those differ slightly, which adds to the error of any difference between the runs, and can by itself fail a check.", "The field's first k-mesh was too coarse, so HSE06's response is from a finer one.", "Where the gap without exact exchange is narrow or closed, as it is here, HSE06's electronic permittivity can be far off."]}, "run_times": {"this_property": ["HSE06 single point (8 atoms, 54 k-points): 10 s on 16 vCPUs (AMD EPYC).", "HSE06 DFPT permittivity and Born charges with their ground state (8 atoms, 54 k-points): 5.3 min on 16 vCPUs (AMD EPYC).", "r²SCAN DFPT permittivity and Born charges with their ground state (8 atoms, 54 k-points): 78 s on 4 vCPUs (AMD EPYC).", "r²SCAN DFPT permittivity and Born charges with their ground state (8 atoms, 192 k-points, 845-point k-mesh for the density and further k-points of its own for the field's response): 63 s on 16 vCPUs (AMD EPYC).", "HSE06 DFPT permittivity and Born charges with their ground state (8 atoms, 243 k-points, further k-points of its own for the field's response): 3.9 min on 32 vCPUs (AMD EPYC).", "Together these used 3.9 vCPU-hours."]}}